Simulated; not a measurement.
{"formula": "CaMg2CrN4", "space_group": "Pmn2_1", "property": "spin–orbit splittings at the band edges", "method": {"name": "r²SCAN with spin–orbit coupling", "program": "dft", "known_error": "In our tests on 11 semiconductors with no atom heavier than tellurium, r²SCAN's split-off energies were typically 5% under the measured ones (in Carrier and Wei, arXiv:cond-mat/0403409), while its gaps are usually too narrow, and its spin splittings have had only one test against measurement (Sakano et al., arXiv:1205.3005)."}, "notes": ["The bands, and so the gap, were made self-consistent with spin–orbit coupling, with no atom moved.", "Coordinates of k are in the reciprocal axes of the conventional cell.", "The remaining notes are on the crystal's structure and ground state.", "The gap in r²SCAN is typically 20 to 30% too narrow, by our tests."], "structure": {"cell": {"a": 7.018, "b": 5.681, "c": 5.235}, "sites": [["Ca", "2a", 0, 0.1529, 0], ["Mg", "4b", 0.2442, 0.3312, 0.4818], ["Cr", "2a", 0, 0.8096, 0.4691], ["N", "2a", 0, 0.1183, 0.5249], ["N", "2a", 0, 0.7686, 0.1426], ["N", "4b", 0.202, 0.6775, 0.5906]], "relaxed_in": "r²SCAN", "starting_structure": "a calculated one from the Alexandria database"}, "values": {"r²SCAN_gap_without_the_coupling_eV": 1.99, "r²SCAN_gap_with_the_coupling_eV": 1.99, "valence_top_at": "zone-boundary point k = (0, 0.5, 0)", "conduction_bottom_at": "near k = (0.5, 0.33, 0.5)", "valence_spin_splitting_meV": 0, "valence_spin_splitting_coefficient_α_eV_Å": 0.08, "conduction_spin_splitting_meV": 9, "conduction_spin_splitting_coefficient_α_eV_Å": "under 0.05"}, "ground_state": {"method": "r²SCAN", "program": "dft", "energy_above_hull_meV_per_atom": 24, "magnetic_order": "none"}, "notes_on_the_results": {"notes": ["Without the coupling, the valence edge at the zone-boundary point k = (0, 0.5, 0) has three levels within 210 meV. With it, the second pair of levels there lies 12 meV lower than the first, and the third 212 meV lower. The closest fit to one threefold level has a split-off energy of 11 meV. That doesn't count as a value, since unrelated levels can fit so small an energy by chance.", "Without the coupling, the conduction edge isn't a threefold level that lies clear of the other bands, so it gets no split-off energy.", "Spins at the valence edge: the band's two branches lie within 1 meV of each other. Near the zone-boundary point k = (0, 0.5, 0) they part by 2αk, with a linear coefficient α of 0.08 eV Å along [1 0 0] and next to nothing across it. The spins keep mostly to one axis, along [0 1 0]. Their component along it makes up 99% of their squared length, with each direction of k weighted by its splitting squared. Rashba's pattern makes up 42% of the spins' squared length, with the same weights.", "Spins at the conduction edge: the next level's spin isn't opposed to the edge's. The edge and the nearest level with an opposed spin lie 8.6 meV apart. The edge lies 0.184 Å⁻¹ from the zone-boundary point k = (0.5, 0.5, 0.5), where time reversal makes them meet, and 6.6 meV lower than the band there. Near that point they have no splitting that is linear in k, or one with a coefficient under 0.05 eV Å. The fit gives about 0.008, which is too small to be resolved here."]}, "run_times": {"this_property": ["r²SCAN+SOC single point with band energies (16 atoms, 48 k-points, with a search for the band edges over many further k-points): 44 s on 16 vCPUs (AMD EPYC)."]}}